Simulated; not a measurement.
{"formula": "Ag2ZnMnO4", "space_group": "P2/m", "property": "band gap and magnetic moments under pressure", "method": {"name": "r²SCAN+U (U = 1.7 eV on Mn), from cells of slightly less and more volume with the shape and atoms relaxed, at 0 K", "program": "dft", "known_error": "In our tests of r²SCAN on nine mostly stiff crystals without moments, the gap's dE/d ln V was on average 1.0 eV from the measured one and its dE/dP 7 meV per GPa, though a soft crystal's error per GPa can be many times that, and those tests say nothing of a magnet's slopes."}, "notes": ["The remaining notes are on the crystal's structure and ground state.", "In our tests on oxides, the gap in r²SCAN with a U missed measured ones by 0.5 eV on average, and was about as often too wide as too narrow.", "r²SCAN+U can choose the wrong magnetic order, or give one to a crystal that really has none."], "caution": "Some of these results are doubtful; see the notes after them.", "values": {"gap_slope_with_pressure_meV_per_GPa": 3.8, "gap_slope_with_log_volume_eV": -0.53, "least_direct_gap_slope_with_log_volume_eV": -0.58, "log_moment_slope_with_log_volume": 0.63, "hydrostatic_bulk_modulus_GPa": 140}, "structure": {"cell": {"a": 5.283, "b": 2.961, "c": 6.43, "beta": 106.79}, "sites": [["Ag", "1a", 0, 0, 0], ["Ag", "1e", 0.5, 0.5, 0], ["Zn", "1f", 0, 0.5, 0.5], ["Mn", "1g", 0.5, 0, 0.5], ["O", "2m", 0.136, 0, 0.3385], ["O", "2n", 0.4173, 0.5, 0.6634]], "relaxed_in": "r²SCAN+U (U = 1.7 eV on Mn)", "starting_structure": "a calculated one, made by putting other elements into a structure from the Materials Project or the Crystallography Open Database and relaxing it with the learned potential PET-OMat"}, "ground_state": {"method": "r²SCAN+U", "program": "dft", "energy_above_hull_meV_per_atom": 0, "band_gap_eV": 0.75, "magnetic_order": "antiferromagnetic"}, "notes_on_the_results": {"notes": ["With 2% less and more volume (steps of 0.02 in ln V), and the shape and atoms relaxed, in the same magnetic order, the pressure changes by +2.92 and −2.67 GPa, which is a bulk modulus of 140 GPa. Each 1% of volume changes a by 0.47%, b by 0.39% and c by 0.12%, and the angles too.", "The r²SCAN+U gap changes by +7 meV when squeezed and by −14 meV when stretched, so dE/d ln V is −0.53 eV and dE/dP is 3.8 meV per GPa. The two sides differ, so that slope is rough.", "The least direct gap changes by +11 meV when squeezed and by −13 meV when stretched, so its dE/d ln V is −0.58 eV and its dE/dP is 4.2 meV per GPa.", "The integral of the spin density's size, which is 0.44 μB per atom, changes by −1.21% when squeezed and by +1.29% when stretched, so d ln m/d ln V is 0.63.", "A slope of under 1 eV in the volume is within the method's error, so even its sign is unsure."]}, "run_times": {"this_property": ["r²SCAN+U relaxation in a fixed cell, 7 runs (16 atoms, 192 k-points, spin-polarised): from 25 s (2 steps) to 44 s (4 steps) on 16 vCPUs (AMD EPYC), summing to 4.0 min.", "r²SCAN+U single point with band energies, 3 runs (16 atoms, 192 k-points, spin-polarised): from 19 s (bands at 52 k-points) to 24 s (bands at 56 k-points) on 16 vCPUs (AMD EPYC), summing to 63 s.", "Together these used 81 vCPU-minutes."]}}